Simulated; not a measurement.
{"formula": "CuS3I", "space_group": "P1", "property": "refractive index and optical absorption", "method": {"name": "r²SCAN+rVV10 by independent particles, moved to HSE06's gap, without excitons, local fields, phonons or spin–orbit coupling", "program": "dft", "known_error": "In our tests on 54 crystals with direct gaps over 1.2 eV, it missed the refractive index measured below the gap by 3% on average, while Abbe numbers were about a quarter too high, and absorption near the edge was often only half the measured."}, "notes": ["Local fields would lower the index and the absorption most for light polarised perpendicular to its layers. In our tests on four layered semiconductors, that index less the one within the layers was 0.2 to 0.6 too high, so a large birefringence may be half the real one, and a small one many times too small or of the wrong sign. If p, d or f levels of I form a band edge, spin–orbit coupling mixes them, which can brighten a weak or forbidden transition, though not one that parity forbids, and can shrink the spread between polarisations.", "The onsets share the error of HSE06's gap. In our tests on 80 compounds of Cu or Ag, HSE06 missed the measured gap by 0.35 eV on average, and was usually too narrow.", "Coordinates of k are in the reciprocal axes of the conventional cell.", "The remaining notes are on the crystal's structure and ground state.", "r²SCAN binds monovalent Cu in halides too weakly against divalent Cu and the metal, by 0.3 to 0.5 eV for each Cu atom in our tests against measurement. So it makes the real CuCl, CuBr and CuI unstable, and halides with less Cu too stable.", "r²SCAN+rVV10 puts Cu's and Ag's filled d levels too high, so such a compound's gap is typically 0.6 to 1.1 eV too narrow, and can close."], "caution": "Some of these results are doubtful; see the notes after them.", "values": {"refractive_index_at_long_wavelengths": 2.5, "electronic_permittivity": 6.26, "refractive_index_at_589_nm": 2.77, "refractive_index_at_589_nm_by_polarisation": {"at 19° from c": 2.56, "at 39° from b": 2.62, "at 19° from a": 3.09}, "birefringence_at_long_wavelengths": 0.382, "birefringence_at_589_nm": 0.525, "abbe_number": null, "onset_of_direct_absorption_at_1_per_μm_eV": 2.65, "onset_above_band_gap_eV": 0.31, "onset_of_direct_absorption_at_10_per_μm_eV": 2.9, "direct_absorption_at_589_nm_per_μm": 0, "efficiency_of_an_ideal_solar_cell_0.5_μm_thick_by_direct_absorption_percent": 8.3}, "structure": {"cell": {"a": 4.341, "b": 5.145, "c": 6.299, "alpha": 87.62, "beta": 75.12, "gamma": 70.79}, "sites": [["Cu", "1a", 0, 0, 0], ["S", "1a", 0.1983, 0.566, 0.1309], ["S", "1a", 0.4187, 0.5902, 0.3754], ["S", "1a", 0.9061, 0.3066, 0.2697], ["I", "1a", 0.6193, 0.9432, 0.7662]], "relaxed_in": "r²SCAN+rVV10", "starting_structure": "a calculated one from the Alexandria database"}, "ground_state": {"method": "r²SCAN+rVV10", "program": "dft", "energy_above_hull_meV_per_atom": 79, "magnetic_order": "none"}, "notes_on_the_results": {"notes": ["Every transition is moved up by 0.83 eV, which makes the least direct gap 2.65 eV, as in HSE06. The band gap in HSE06 is 2.34 eV, and without phonons nothing is absorbed between the two.", "The transition across r²SCAN+rVV10's least direct gap, at a point near k = (0.43, 0.46, 0.27), is weak: its Kane energy 2|p|²/m is 0.80 eV, as a mean over polarisations. The first transition at that point whose mean Kane energy is 1 eV or more lies 1.30 eV higher.", "Some polarisation reaches 1 per μm at 2.65 eV, and at 2.74 eV all of them do, a spread of 0.10 eV. The first polarisation lies at 16° from b and the last at 8° from c, 87° apart.", "Up to 10 eV, the mean ε₂, smoothed by 0.1 eV, has peaks of 8.1 at 3.8 eV and 7.0 at 9.8 eV.", "The mean index rises by 0.3399 from 656 to 486 nm, for an Abbe number of 5.2, which doesn't count, since the crystal absorbs at or near those wavelengths.", "Sunlight (AM1.5G) offers 8.3 mA/cm² above the band gap of 2.34 eV, of which a film 500 nm thick on a mirror, with no reflection at its front, absorbs 4.5 by direct transitions. With only the radiative loss of a perfect absorber with that gap, a film's efficiency would be 8.3%. With so indirect a gap a real film also absorbs with a phonon's help, as silicon does, and could be far more efficient.", "Spin–orbit coupling, which is left out, narrows the least direct gap by 0.10 eV, and may move the onsets by as much."]}, "run_times": {"this_property": ["HSE06 single point with band energies (5 atoms, 90 k-points, bands at 10 k-points): 22 s on 16 vCPUs (Intel Xeon).", "r²SCAN+rVV10 single point with independent-particle optics (5 atoms, 144 k-points, 72-point k-mesh for the optics, 51 bands, k·p interpolation between the k-points): 39 s on 4 vCPUs (Intel Xeon).", "r²SCAN+rVV10 single point with independent-particle optics (5 atoms, 144 k-points, 1 k-point for the optics, 10 empty bands): 41 s on 4 vCPUs (Intel Xeon).", "Together these used 11 vCPU-minutes."]}}